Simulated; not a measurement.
{"formula": "BaUP2S8", "space_group": "P4_2/mbc", "property": "magnetic ground state among collinear orders", "method": {"name": "r²SCAN+rVV10", "program": "dft", "known_error": "On compounds of Ce, Yb and the actinides in our tests, it told rightly whether a magnet has a net moment or is an antiferromagnet in 29 of 41, and gave moments to 30 of 43 that have no magnetic order. Its competing phases and elements may have used any of our builds. Put on one zero, their energies agreed within 0.13 meV per atom in nine of ten, but about one magnetic run in fifty ended in another state."}, "notes": ["The moments are spins alone, and a site's is that within a sphere whose radius is about 0.4 of its atom's shortest bond.", "The values with spin–orbit coupling rest on a further run, with no atom moved and the spins started along c. All the others leave it out. A small change in an actinide's spin doesn't show that the coupling matters little.", "A partly filled 5f shell has several states in r²SCAN, and a calculation can end in one that is up to 0.1 eV per atom above the lowest, with another gap and another ranking of the magnetic orders.", "The moments on uranium are the spins alone, without the orbital moment, which opposes the spin and is usually as large or larger. The real moments on uranium, and their order, may be quite different, or they may vanish.", "r²SCAN puts the filled 5f levels of uranium too high and the empty ones too low, so the real gap may be much wider than r²SCAN's.", "With spin–orbit coupling a gap in r²SCAN+rVV10 is usually too narrow, so it needn't be nearer the real one than the gap without."], "caution": "Some of these results are doubtful; see the notes after them.", "structure": {"cell": {"a": 11.214, "c": 9.692}, "sites": [["Ba", "4d", 0, 0.5, 0.25], ["U", "4b", 0, 0, 0.25], ["P", "8h", 0.0369, 0.2305, 0], ["S", "8h", 0.1343, 0.0747, 0], ["S", "8h", 0.1395, 0.3764, 0], ["S", "16i", 0.0696, 0.7743, 0.1727]], "relaxed_in": "r²SCAN+rVV10", "starting_structure": "a calculated one from the Materials Project"}, "values": {"magnetic_order": "ferromagnetic", "kind_of_order_is_decided_in_this_method": false, "net_moment_μB_per_formula_unit": 2.0, "magnetisation_T": 0.076, "site_moments_μB": {"U": 1.92}, "with_spin_orbit": {"sizes_of_spin_moments_μB": {"U": 1.79}, "net_spin_moment_μB_per_formula_unit": 1.88}, "without_it_on_the_same_k_points": {"sizes_of_spin_moments_μB": {"U": 1.92}, "net_spin_moment_μB_per_formula_unit": 2.0}, "list_of_orders_from_another_structure_or_filling": [{"order": "parallel spins", "energy_meV_per_magnetic_atom": 0}, {"order": "spins opposed in none of the U–U pairs at 4.85 Å and half at 7.93 Å", "energy_meV_per_magnetic_atom": 0.1}, {"order": "spins opposed in none of the U–U pairs at 4.85 Å and all at 7.93 Å", "energy_meV_per_magnetic_atom": 0.2}, {"order": "spins opposed in all of the U–U pairs at 4.85 Å and all at 7.93 Å", "energy_meV_per_magnetic_atom": 1.4}]}, "ground_state": {"method": "r²SCAN+rVV10", "program": "dft", "energy_above_hull_meV_per_atom": 0}, "notes_on_the_results": {"notes": ["Opposed spins lay about as low or lower in the rougher runs, and that order may not have been relaxed in the structure by which parallel spins then gained, so the kind of order isn't decided.", "By their coarse meshes of k-points, the list's energies can be several meV off.", "The runs in the list of orders had another structure, spin state or filling of the orbitals than the ground state, so their energies don't measure the coupling of its spins.", "This is the lowest state found from 17 collinear starts. The list's distances and energies, per U, are from rougher runs with fewer k-points, on one structure close to the final one. With the two compared states relaxed and with the full k-points, the best other state lies 38 meV per U higher. The list leaves out further states, from +1.4 up.", "Parallel spins gain 197 meV per U on leaving the crystal's symmetry, under which the electrons share a degenerate level's orbitals equally. That comes from filling some of those orbitals rather than others, together with the distortion, and mostly from the filling if the atoms hardly move.", "Spin–orbit coupling, which the search of orders leaves out, splits an f shell's levels by itself, so the real crystal may gain nothing by distorting.", "A distortion to a lower symmetry shifts atoms by up to 0.02 Å, which is averaged out in the structure that is given. Before that averaging, U has 8 S at 2.75 to 2.99 Å.", "Another order, which lay 1.4 meV per U above parallel spins in the rougher runs, has no final run on this state's structure. So their lead may be smaller.", "The ground state's band edges weren't searched for again with spin–orbit coupling, so its gap with that may be too wide."]}}